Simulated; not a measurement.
{"formula": "BaAu2P4", "space_group": "Fddd", "property": "point defect", "of": {"defect": "interstitial H"}, "method": {"name": "HSE06 supercell at one k-point, with the atoms held where r²SCAN left them after a search in PBEsol, and corrected for its size", "program": "VASP 6.6.1, with our DFT code for the band gap and the permittivities, and pydefect 0.10.1 for the correction", "known_error": "Hydrogen's levels were 0.09 eV from measured ones on average in eight semiconductors."}, "notes": ["Charges from +1 to −1 were calculated, in a supercell of 56 atoms whose images lie 11.1 Å apart. There, at one mean-value k-point, away from Γ, VASP relaxed ten defect structures with PBEsol, and then, with r²SCAN, the best at each charge that the defect held. A relaxation stops, often at its first step in the second functional, once it is predicted to gain under 4 meV more in the first or 8 meV in the second, and that gain is counted. One that runs out of steps may have up to 50 meV left. The size correction (after Kumagai and Oba) uses a static permittivity of 14 to 24 by axis.", "Only its likeliest places were calculated, so a lower one may have been missed. Only the nearest neighbours are listed, so longer bonds may be left out.", "A shallow level's depth isn't the hybrid's own, since the model takes its mass and permittivity from the study in r²SCAN."], "caution": "The crystal's structure or ground state is in some doubt; see the notes after the results.", "structure": {"origin_choice": 2, "cell": {"a": 6.456, "b": 9.061, "c": 22.313}, "sites": [["Ba", "8a", 0.125, 0.125, 0.125], ["Au", "16g", 0.125, 0.125, 0.2892], ["P", "32h", 0.0638, 0.0116, 0.546]], "relaxed_in": "r²SCAN", "starting_structure": "a measured one from the Crystallography Open Database"}, "values": {"host_band_gap_eV": 0.69, "stable_charges": [1, 0], "transition_levels": [{"charges": "+1/0", "above_valence_band_eV": 0.67, "below_conduction_band_eV": 0.01, "kind": "shallow donor"}]}, "ground_state": {"method": "r²SCAN", "program": "our DFT code", "energy_above_hull_meV_per_atom": 0, "magnetic_order": "none"}, "notes_on_the_results": {"notes": ["VASP then ran HSE06 on three of the defect's structures and on the perfect cell, with the atoms held. Those are the states that were stable in r²SCAN or might become so, and the hybrid hasn't tested any other charge. The valence-band top is the perfect cell's highest level, moved by r²SCAN's step from its k-point to the true top, and the gap of 0.7 eV is HSE06's by our DFT code. These values leave out spin–orbit coupling, which widens the ground state's gap by 0.05 eV.", "As the Fermi level rises through the gap, the defect's charge goes from +1 to 0. (+1/0) is shallow: no deeper state of its electron was found, and a hydrogen-like model with a calculated band mass of 0.33 free-electron masses binds it by roughly 0.012 eV. No negative state was found to be stable in the gap (though the crossing (+1/−1) lies only 0.01 eV inside the conduction band).", "Counting from the valence-band top, the study from r²SCAN's energies, in the same gap, has (+1/−1) at 0.67 eV.", "At a charge of +1, it has 1 P at 1.42 Å.", "The remaining notes are on the crystal's structure and ground state.", "In r²SCAN, a gap as narrow as this crystal's is often half the real one, or less."]}, "run_times": {"this_property": ["Our DFT code, r²SCAN single point (14 atoms, 32 k-points): 8 s on 4 vCPUs (AMD EPYC).", "Our DFT code, HSE06 single point with band energies (14 atoms, 63 k-points, bands at 5 k-points): 3.9 min on 16 vCPUs (AMD EPYC).", "Our DFT code, r²SCAN single point with band energies (14 atoms, 72 k-points, bands at 4 k-points): 14 s on 4 vCPUs (AMD EPYC).", "Our DFT code, r²SCAN DFPT Γ-point phonons, permittivity and Born charges with their ground state (14 atoms, 96 k-points, 280-point k-mesh for the density and further k-points of its own for the field's response): 2.0 min on 16 vCPUs (AMD EPYC).", "Our DFT code, r²SCAN DFPT Γ-point phonons with their ground state (14 atoms, 297 k-points): 1.8 min on 16 vCPUs (AMD EPYC).", "pydefect, finite-size charge corrections, 12 runs: 2 to 3 s each on 4 vCPUs, summing to 30 s.", "Its runs, timed or not, include those on the perfect crystal, and the semilocal search for the defect's structures."]}}